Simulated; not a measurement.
{"formula": "K6BaI8", "space_group": "Fm-3m", "property": "orbital make-up of the electronic states", "method": {"name": "r²SCAN+rVV10, with Löwdin's projections of the states", "program": "our DFT code", "known_error": "In our tests on 61 crystals, our DFT code and VASP agreed within 0.05 eV on a centre and 1 point on a share nine times in ten, but another choice of orbitals often changes a share by 10 to 60% of itself, and typically moves a centre by 0.1 eV, or by 0.3 for an early metal's d and 0.7 for a metal's p."}, "notes": ["Our DFT code projects the states on free atoms' orbitals, made orthogonal by Löwdin's method, and our own script averages over energy, so counts and shares are approximate.", "A shell's centre is the mean energy of the middle 80% of its filled states, over all its element's atoms, and its marks are the means around their 10% and 90% points. Its count includes its share of the bonds, so a formally empty shell has one too.", "Energies are from the valence-band top, and states are counted down to −17 eV. A shell may have gaps between its marks, so its centre is a mean and needn't be a level. Weight in a distant band can pull a mark far out, and the centre too.", "The shares of the highest filled and the lowest empty state are means over any states that are degenerate with them. Those within 0.3 eV can differ, since a flatter band nearby can outweigh that state.", "The empty d shell of Ba is projected on for the shares, and not for the counts.", "The d shell of Ba is wide enough to take in part of the neighbours' states, so its weight in the filled states can be too high.", "These states are calculated without spin–orbit coupling, which would split Ba 5p and I 5p.", "The remaining notes are on the crystal's structure and ground state.", "The gap of a halide in r²SCAN+rVV10 is typically 25 to 35% too narrow, by our tests.", "With spin–orbit coupling a gap in r²SCAN+rVV10 is usually too narrow, so it needn't be nearer the real one than the gap without."], "caution": "Some of these results are doubtful; see the notes after them.", "values": {"filled_shells": {"K 3p": {"electrons_per_atom": 6.0, "centre_eV": -12.26, "lower_mark_eV": -12.3, "upper_mark_eV": -12.2}, "Ba 5p": {"electrons_per_atom": 6.0, "centre_eV": -11.65, "lower_mark_eV": -11.8, "upper_mark_eV": -10.5}, "I 5p": {"electrons_per_atom": 5.7, "centre_eV": -0.58, "lower_mark_eV": -1.1, "upper_mark_eV": -0.2}}, "shares_within_0.3_eV_of_the_valence_band_top_percent": {"I 5p": 98, "the rest": 1}, "shares_within_0.3_eV_of_the_conduction_band_bottom_percent": {"Ba 5d": 51, "I 5p": 4, "the rest": 46}, "shares_of_the_highest_filled_state_percent": {"I 5p": 99, "the rest": 1}, "shares_of_the_lowest_empty_state_percent": {"I 5p": 1, "the rest": 99}}, "structure": {"cell": {"a": 14.025}, "sites": [["K", "24d", 0, 0.25, 0.25], ["Ba", "4a", 0, 0, 0], ["I", "8c", 0.25, 0.25, 0.25], ["I", "24e", 0.2449, 0, 0]], "relaxed_in": "r²SCAN+rVV10", "starting_structure": "a calculated one from the Alexandria database"}, "ground_state": {"method": "r²SCAN+rVV10", "program": "our DFT code", "energy_above_hull_meV_per_atom": 25, "magnetic_order": "none"}, "notes_on_the_results": {"notes": ["The highest energy at which K 3p holds most of the states is −12.19 eV, and the next band begins 0.35 eV above that. The highest energy at which Ba 5p holds most of the states is −11.74 eV, and the next band begins 0.85 eV above that.", "The rest of the states lies in shells that aren't named, such as most elements' outer s, or in no orbital, as between the atoms. At the conduction-band bottom it is so large that the named shells are a poor description. Most metals' empty p shells aren't projected on, so their neighbours' counts and shares take in part of that weight."]}, "run_times": {"this_property": ["Our DFT code, r²SCAN+rVV10 single point with density of states, 2 runs (15 atoms, 3×3×3 k-mesh, 7×7×7 k-mesh for the density of states): 13 to 31 s each on 16 vCPUs.", "Of these, the runs added for the analysis of the shells (methods run: r²SCAN+rVV10) used 3.5 vCPU-minutes.", "Of these, the runs added for the analysis of the band edges (methods run: r²SCAN+rVV10) used 8.3 vCPU-minutes.", "A calculation may also rest on runs that weren't added for it."]}}